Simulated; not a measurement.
{"formula": "Sn2TeS3", "space_group": "C2/m", "property": "point defect", "of": {"defect": "Te vacancy"}, "method": {"name": "r²SCAN+rVV10 supercell at one k-point, searched from several starting structures in PBEsol, corrected for its size, and set against HSE06's band edges", "program": "VASP 6.6.1, with our DFT code for the band edges and the permittivity, and pydefect 0.10.1 for the correction", "known_error": "Seven anion vacancies' levels were 0.6 eV from measured ones on average; formation energies were 0.5 eV off for Schottky and Frenkel pairs, nearly all in halides, and a like calculation of neutral oxygen vacancies was 0.8 eV off."}, "notes": ["Charges from +2 to 0 were calculated, in a supercell of 48 atoms whose images lie 11.8 Å apart. There, at one mean-value k-point, away from Γ, VASP relaxed six defect structures with PBEsol, and then, with r²SCAN+rVV10, the best at each charge that the defect held. A relaxation stops, often at its first step in the second functional, once it is predicted to gain under 4 meV more in the first or 8 meV in the second, and that gain is counted. One that runs out of steps may have up to 50 meV left. The size correction (after Kumagai and Oba) uses a static permittivity of 8 to 20 by axis.", "The remaining notes are on the crystal's structure and ground state.", "Without spin–orbit coupling, a narrow gap in r²SCAN+rVV10 of a compound of Sb, Te, Hg or Tl can be too wide as well as too narrow."], "caution": "Some of these results are doubtful; see the notes after them.", "structure": {"cell": {"a": 12.514, "b": 7.539, "c": 9.026, "beta": 133.59}, "sites": [["Sn", "4g", 0, 0.2456, 0], ["Sn", "4i", 0.2509, 0, 0.4963], ["Te", "4i", 0.4339, 0, 0.1658], ["S", "4i", 0.0287, 0, 0.8306], ["S", "8j", 0.2196, 0.2469, 0.6673]], "relaxed_in": "r²SCAN+rVV10", "starting_structure": "a calculated one from the Open Quantum Materials Database"}, "values": {"host_band_gap_eV": 1.06, "stable_charges": [2, 1], "further_charges_may_be_stable": true, "transition_levels": [{"charges": "+2/+1", "above_valence_band_eV": null, "below_conduction_band_eV": null}], "formation_energy_with_fermi_level_at_valence_band_top_eV": {"+2": -0.34, "+1": null}, "formation_energy_with_fermi_level_in_mid_gap_eV": 0.71, "growth_for_these_energies": {"favours_the_defect": "most", "chemical_potentials_from_elements_at_0_K_eV": {"Te": 0.0}, "in_equilibrium_with": ["the phases into which the crystal would decompose, in its place", "elemental Te"]}}, "ground_state": {"method": "r²SCAN+rVV10", "program": "our DFT code", "energy_above_hull_meV_per_atom": 40, "magnetic_order": "none"}, "notes_on_the_results": {"notes": ["Aligned by the mean electrostatic potential, HSE06's valence-band top lies 0.23 eV below r²SCAN+rVV10's, and its conduction-band bottom 0.15 eV above r²SCAN+rVV10's, whose gap is 0.67 eV with the supercell's settings. These values leave out spin–orbit coupling, which hardly changes the ground state's gap. Unless it is said below, a deep level stays put while those edges move, so its depth changes by that edge's shift.", "The level (+2/+1) isn't settled: at a charge of +1, not every starting structure settled in the search for a distortion that traps its electron. It isn't known whether the defect can turn negative.", "At a charge of +2, its 3 nearest Sn (at first 2.88 Å away) move about 0.3 Å outwards.", "These energies put the crystal 40 meV per atom above its competing phases of other formulas, so it is taken as level with them, which narrows the chemical potentials' range or fixes them.", "These further numbers aren't settled. With a calculated band mass of 0.44 free-electron masses, a hydrogen-like model would bind the electron at a charge of +1 by roughly 0.11 eV.", "With the Fermi level at the conduction-band bottom, S on Te's site and a distant vacancy of S together cost 0.7 eV less, so there this vacancy may turn into such a pair. Whether a charge more negative than +1 is stable isn't known, since that turns on an energy that this method can't give.", "These numbers aren't settled, and are only for information. With the Fermi level at the valence-band top, the formation energy came out at 0.60 eV or less at a charge of +1 and 1.63 eV or less at 0. A bound isn't a run's energy, but that of the next charge with a weakly bound carrier added.", "With the Fermi level less than 0.17 eV above the valence-band top its energy is below zero, so it would form until it had pushed the Fermi level back.", "The remaining notes are on the crystal's structure and ground state.", "The crystal's relaxation moved far from the starting structure.", "The crystal's relaxation began in space group P-1 with 12 atoms in the primitive cell, and ended within 0.03 Å of the higher symmetry of space group C2/m."]}, "run_times": {"this_property": ["Our DFT code, r²SCAN single point (12 atoms, 36 k-points): 10 s on 4 vCPUs (AMD EPYC).", "Our DFT code, r²SCAN single point (12 atoms, 5×5×5 k-mesh): 8 s on 16 vCPUs (AMD EPYC).", "Our DFT code, r²SCAN single point with band energies, 2 runs (12 atoms, 80 k-points): 12 s (bands at 53 k-points) and 18 s (bands at 247 k-points) on 16 vCPUs (AMD EPYC).", "Our DFT code, r²SCAN single point with band energies (12 atoms, 4×4×4 k-mesh, bands at 4 k-points): 14 s on 4 vCPUs (AMD EPYC).", "Our DFT code, HSE06 single point with band energies (12 atoms, 4×4×4 k-mesh, bands at 4 k-points): 2.6 min on 32 vCPUs (Intel Xeon).", "Our DFT code, r²SCAN DFPT Γ-point phonons, permittivity and Born charges with their ground state (12 atoms, 80 k-points, further k-points of its own for the field's response): 73 s on 16 vCPUs (AMD EPYC).", "pydefect, finite-size charge corrections, 4 runs: 2 to 4 s each on 4 vCPUs, summing to 12 s.", "Its runs, timed or not, include those on the perfect crystal, and any on an element, but not those behind its hull of competing phases."]}}